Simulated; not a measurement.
{"property": "core-level binding energies and their shifts (XPS)", "surface": "fluorinated anatase TiO₂(101), with 5.2 terminal F and 5.2 bridging F per nm²", "species": "HCOOH (formic acid), adsorbed whole. 1 of its O is bonded to 1 Ti of the surface. It donates 1 hydrogen bond.", "structure_from": "r²SCAN+rVV10 in our DFT code relaxed it, after a search with a learned potential. It's the lowest structure found in which the adsorbate stays whole, and its reactions, which may lead lower, weren't searched for. In that functional it lies at -0.56 eV from the clean slab and the free adsorbate.", "series": ["Core levels after adsorption of HCOOH on fluorinated crystalline oxides, changing the oxide"], "slab": "The slab was cut from the bulk crystal, with 4 corrugated layers, of which the lowest is held. Some of the top layer's O were each exchanged for two F, at places that were sought with the learned potential PET-MAD and ranked in r²SCAN+rVV10. Its back has the same ending, which is held too. Here its cell has 24 F, 48 Ti, 86 O, C and 2 H in all, on 1.16 nm², which makes 0.86 of the added species per nm².", "definition": "A binding energy is the energy that takes one electron out of that atom's core shell, with the other electrons relaxed and the nuclei held, as in the main line of an X-ray photoelectron spectrum (XPS). It counts from the clean face's vacuum level, with the substrate's own lines held where they are on the clean face, as spectra are aligned in practice. A measured spectrum counts from the sample's Fermi level, and so lies several eV lower, so it's the distances between the lines here, the substrate's included, that compare with one. A shift is this line less the other, so that a positive one is a higher binding energy. Its initial-state part is the change in the depth of the shell's Kohn–Sham level without a hole, and its final-state part is the rest, which is negative where the hole is better screened. Satellites, multiplets and vibrations are left out.", "method": "Plane-wave PAW DFT in VASP 6.6.1, in r²SCAN, HSE06 and PBEsol, all on that one structure, with a cutoff of 450 eV, real-space projectors, Gaussian smearing of 0.05 eV, the Γ point, and the Coulomb kernel cut off across the vacuum. The PAW files are F, Ti_sv, O, C and H. Each energy is the difference of two self-consistent total energies, with and without the hole (ΔSCF). The hole is spherical and has no spin, and the rest of the core is frozen. The runs have no spin. The electron leaves the slab. Our own classical correction turns the thin slab, with a hole in every cell, into a thick solid with one hole. It treats the hole as a charge in a layered dielectric (after Komsa and Pasquarello, Phys. Rev. Lett. 110, 095505, 2013), whose permittivity is the slab's own answer to a field in r²SCAN. With a hole the bands' fillings are held, with few or no empty bands, so VASP's warnings of too few bands and of their order are expected. The energy is minimised until a step gains under 3 meV, or for at most 16 steps (twice, if those still gain over 30), in PBEsol from the ground state's orbitals, and then in each other functional from the last one's. That aims at the state which grows out of the ground state, though where the hole pulls an empty level down, electrons can drift into it. Charges are Bader's, from critic2, and count the hole's own. They're only a rough guide to a shift, since a hole makes its atom's basin swell, and the border between two atoms of one element moves easily. So a species' gain of Bader electrons overstates what the hole draws from the slab, most of all where its atom is bonded to the surface. A bond here is a distance within about 0.4 Å of the sum of two covalent radii.", "scale": "The calculation gives only differences, so each functional is made to match one measured line of each element, which no shift depends on: O 1s at 539.9 eV in H2O gas (as given by Ozaki et al., 2016); C 1s at 290.84 eV in CH4 gas (as given by Wang and Chong, 2025); Ti 2p3/2 at 453.8 eV from the Fermi level in titanium (as given by the X-Ray Data Booklet), with HSE06 made to match r²SCAN on TiCl4 gas instead. ", "known_errors": "Our lab check was on OH, water and small molecules on oxides, half of them on TiO₂. r²SCAN missed 14 measured shifts between two lines of one element in one sample by 0.30 eV on average, or 11% of their mean size (HSE06 by 0.31 eV and PBEsol by 0.29 eV), and by 1.1 at most, and had the right sign in 14 of the 14 of 0.2 eV or more. It missed 4 distances between lines of unlike elements by 0.34 eV on average, or 0.16% (HSE06 by 0.26 eV and PBEsol by 0.53 eV), and by 0.5 at most. That met our own marks. It had no case like this one, with such a species on this sort of substrate, so these values' errors may be larger. A transition metal's own line in a compound is less sure: r²SCAN missed 6 measured shifts of Ti, Cr, Fe and Co between gases by 0.45 eV on average, or 18% (HSE06 by 0.30 eV). The scale of Ti is set in a metallic crystal, and carries over to other materials less well. On such scales r²SCAN's binding energies of gases were off from measurements by -0.1 to +0.1 eV for Sn, -1.2 to -0.3 eV for Ti, -1.1 to -0.3 eV for Cr, +0.3 to +0.4 eV for Fe and +0.2 to +0.9 eV for Co (at most 0.3%), and no other element was tested. A distance between such a line and another element's has that error too, and shifts between like compounds should be surer. On the molecules by which we chose the PAW files, r²SCAN's shifts differed on average from those of all-electron PySCF, whose whole core relaxes, by 0.03 eV for O (2%; 8 molecules; 0.05 eV in the final-state part alone), 0.05 eV for C (1%; 10 molecules; 0.03 eV in the final-state part alone) and 0.09 eV for Ti (3%; 3 molecules; 0.10 eV in the final-state part alone). In tests on a few insulators and semiconductors, a line moved by 0.03 eV on average and 0.16 at most with the holes twice as far apart, at the same coverage (21 holes, in PBEsol); by 0.03 eV on average and 0.10 at most with a thicker slab (9 holes, in PBEsol); by 0.01 eV on average and 0.08 at most with a finer k-mesh (15 holes, in PBEsol); by 0.03 eV on average and 0.13 at most with a cutoff of 600 eV and exact projectors (9 holes, in r²SCAN). Between our thin slabs of one compound, the distance of the substrate's own lines from each other varies by up to about 0.4 eV (0.7 in SrTiO₃). No shift of a surface species from a free molecule was checked against measurements, and such a one also has the error of the face's vacuum level. The lines are for this coverage, and include the field of the species in the other cells. In three PBEsol tests outside metals, a quarter of the coverage moved a line by 0.14 to 0.37 eV, or 14 to 27% of the species' change to the vacuum level. A line also depends on its structure: bonds 0.02 Å shorter moved one molecule's Hf 4f by 0.22 eV.", "substrate": {"about": "Its own lines are of a hole on one atom near the clean slab's middle, which is only 8 Å under its outermost atoms, moved by their initial-state shifts to the mean of that element's atoms there.", "binding_energy_eV": {"Ti 2p3/2": {"r²SCAN": 465.16, "HSE06": 465.6, "PBEsol": 464.58}, "O 1s": {"r²SCAN": 537.34, "HSE06": 537.54, "PBEsol": 537.26}}, "electronic_permittivity_in_the_slab's_middle_in_r²SCAN": 6.1, "change_of_the_vacuum_level_from_the_clean_face's_in_r²SCAN_eV": -0.72}, "lines": [{"line": "O 1s", "atom": "O1", "which_is": "O in HCOOH, bonded to C, and to Ti of the surface", "atoms_like_it_with_itself": 1, "bond_lengths_ang": {"C": [1.23], "surface Ti": [2.19]}, "height_over_the_clean_face's_outermost_heavy_atom_ang": -0.3, "binding_energy_eV": {"r²SCAN": 539.41, "HSE06": 539.5, "PBEsol": 539.33}, "shifts": [{"from": "the substrate's own line", "eV": {"r²SCAN": 2.07, "HSE06": 1.96, "PBEsol": 2.07}, "initial-state_part_in_r²SCAN_eV": 0.27, "final-state_part_in_r²SCAN_eV": 1.8}, {"from": "free HCOOH's O bonded to C", "eV": {"r²SCAN": 0.53, "HSE06": 0.63, "PBEsol": 0.37}, "initial-state_part_in_r²SCAN_eV": 2.59, "final-state_part_in_r²SCAN_eV": -2.06}], "in_r²SCAN": {"bader_charge_without_and_with_the_hole_e": [-1.2, -0.71], "species'_gain_of_bader_electrons_with_the_hole": 0.19, "correction_for_the_hole's_images_already_included_eV": 3.52}}, {"line": "C 1s", "atom": "C2", "which_is": "C in HCOOH, bonded to H and 2 O", "atoms_like_it_with_itself": 1, "bond_lengths_ang": {"H": [1.09], "O": [1.23, 1.3]}, "height_over_the_clean_face's_outermost_heavy_atom_ang": 0.9, "doubt": "Its energy was slow to settle, probably as electrons drifted into a level that the hole pulls down. So every functional's value may include some or all of that transfer, and a measured line may be split, or lie higher. ", "binding_energy_eV": {"r²SCAN": 296.08, "HSE06": 296.45, "PBEsol": 295.73}, "shifts": [{"from": "free HCOOH's C bonded to H and 2 O", "eV": {"r²SCAN": 0.35, "HSE06": 0.54, "PBEsol": 0.14}, "initial-state_part_in_r²SCAN_eV": 2.31, "final-state_part_in_r²SCAN_eV": -1.96}], "in_r²SCAN": {"bader_charge_without_and_with_the_hole_e": [1.69, 0.55], "species'_gain_of_bader_electrons_with_the_hole": 0.24, "correction_for_the_hole's_images_already_included_eV": 3.59}}, {"line": "O 1s", "atom": "O3", "which_is": "O in HCOOH, bonded to H and C", "atoms_like_it_with_itself": 1, "bond_lengths_ang": {"H": [0.99], "C": [1.3]}, "hydrogen_bonds": ["donated to F, 1.79 Å from the H"], "height_over_the_clean_face's_outermost_heavy_atom_ang": 1.6, "binding_energy_eV": {"r²SCAN": 540.91, "HSE06": 541.02, "PBEsol": 540.76}, "shifts": [{"from": "the substrate's own line", "eV": {"r²SCAN": 3.57, "HSE06": 3.48, "PBEsol": 3.51}, "initial-state_part_in_r²SCAN_eV": 1.14, "final-state_part_in_r²SCAN_eV": 2.43}, {"from": "free HCOOH's O bonded to H and C", "eV": {"r²SCAN": 0.16, "HSE06": 0.27, "PBEsol": 0.0}, "initial-state_part_in_r²SCAN_eV": 1.85, "final-state_part_in_r²SCAN_eV": -1.69}], "in_r²SCAN": {"bader_charge_without_and_with_the_hole_e": [-1.21, -0.71], "species'_gain_of_bader_electrons_with_the_hole": 0.17, "correction_for_the_hole's_images_already_included_eV": 3.66}}, {"line": "Ti 2p3/2", "atom": "Ti4", "which_is": "surface Ti bonded to 2 F and 4 O, and to O of the species", "atoms_like_it_with_itself": 1, "bond_lengths_ang": {"F": [1.76, 1.99], "O": [1.91, 2.05, 2.08, 2.14], "species O": [2.19]}, "height_over_the_clean_face's_outermost_heavy_atom_ang": -1.5, "doubt": "The functionals differ by over 1 eV, which is far more than usual.", "binding_energy_eV": {"r²SCAN": 465.9, "HSE06": 466.34, "PBEsol": 465.3}, "shifts": [{"from": "the substrate's own line", "eV": {"r²SCAN": 0.74, "HSE06": 0.75, "PBEsol": 0.73}, "initial-state_part_in_r²SCAN_eV": 0.48, "final-state_part_in_r²SCAN_eV": 0.26}], "in_r²SCAN": {"bader_charge_without_and_with_the_hole_e": [2.39, 2.19], "correction_for_the_hole's_images_already_included_eV": 3.22}}], "agreement_of_the_functionals": {"shifts_whose_sign_they_agree_on": 5, "shifts_whose_sign_they_disagree_on": 0, "other_shifts_within_0.1_eV_of_zero_in_one_or_more": 1, "their_mean_span": "0.19 eV, or 15% of the shifts' mean size"}, "clean_face's_top_atoms'_binding_energies_in_r²SCAN_eV": ["Ti bonded to 2 F and 4 O, 1.7 Å deep: 465.72", "O bonded to 3 Ti, 2.0 Å deep: 537.49", "Ti bonded to 5 O and F, 2.8 Å deep: 465.37", "O bonded to 3 Ti, 2.5 Å deep: 537.62", "O bonded to 3 Ti, 3.4 Å deep: 537.31"], "structure": {"about": "In Å, with z along the outward normal. The atoms with lines are numbered, and the rest of the species and the slab's nearest atoms follow.", "cell_ang": [[11.325, 0.0, 0.0], [0.0, 10.247, 0.0], [0.0, 0.0, 27.0]], "atoms": ["O1 0.00 0.00 0.00", "C2 0.26 -0.02 1.20", "O3 0.79 0.98 1.83", "Ti4 -1.26 -1.26 -1.26", "H 0.87 1.76 1.23", "H 0.06 -0.89 1.83", "F -1.55 -2.06 0.28", "F 0.57 3.24 0.27", "O 0.54 -1.69 -1.75", "F -2.04 0.54 -0.96", "O -3.22 -1.62 -1.74", "O -1.34 -3.12 -2.20", "O -1.26 -0.19 -3.12", "F 2.50 0.57 -0.86", "F 2.38 -1.72 0.26", "O 0.46 1.95 -2.23", "Ti 0.51 -3.49 -2.48", "Ti -3.19 -3.43 -2.48", "Ti -1.45 1.64 -2.51", "Ti 2.47 -1.36 -1.47", "Ti 0.47 3.75 -1.46"]}, "run_times": ["the ground state of a slab in VASP, in PBEsol and then r²SCAN and then HSE06, with its answer to a field (161 atoms): 2,782 s on 16 vCPUs (Intel Xeon).", "a core hole of a slab in VASP, in PBEsol and then r²SCAN and then HSE06, 4 runs (161 atoms): 2,675 to 3,213 s each on 16 vCPUs (AMD EPYC, Intel Xeon)."]}